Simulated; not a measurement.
{"formula": "Sr2IrCu3Ga4", "space_group": "P-4m2", "property": "optical response and colour of a metal", "method": {"name": "r²SCAN", "program": "dft", "known_error": "In our tests on 21 metals, its reflectance near 633 nm missed the measured one by 4 percentage points in the median, but by 19 to 28 in copper, TiN and AuAl₂, and in an earlier test by 38 in VN."}, "notes": ["The spectrum is that of independent particles, without local fields or spin–orbit coupling. The free electrons' damping isn't calculated, but taken as 0.1 eV. The transitions between bands are smeared by 0.1 eV, and their lifetimes, which would smooth peaks and dips, are left out.", "A reflectance is a flat surface's at normal incidence, and the colour is that of its mirror reflection in daylight. They and ε are means over polarisations. The film is free-standing and has that mean ε, and the sunlight is AM1.5G. The sphere is far smaller than the wavelength, and a value for a range is a mean over photon energy.", "r²SCAN puts the filled d bands of Cu too high, so any transitions from them begin too low, in a true metal by some tenths of an eV.", "The lowest plasmon is taken as the first energy at which ε₁ rises through zero with an ε₂ under 2, or under 5 if that zero is sharp. The strongest peak of energy loss can lie far higher. Over 8 eV ε₁ often grazes zero, so the plasmon can be many eV wide, and another zero could have counted. Its energy hasn't been tested against measurement."], "structure": {"cell": {"a": 4.211, "c": 10.568}, "sites": [["Sr", "2g", 0, 0.5, 0.2501], ["Ir", "1a", 0, 0, 0], ["Cu", "1b", 0.5, 0.5, 0], ["Cu", "2g", 0, 0.5, 0.6302], ["Ga", "1c", 0.5, 0.5, 0.5], ["Ga", "1d", 0, 0, 0.5], ["Ga", "2g", 0, 0.5, 0.8761]], "relaxed_in": "r²SCAN", "starting_structure": "a calculated one from the Alexandria database"}, "values": {"unscreened_plasma_energy_of_free_electrons_eV": 4.66, "least_unscreened_plasma_energy_over_polarisations_eV": 3.04, "polarisation_of_plasmon_and_onset": "across c", "lowest_plasmon_eV": 13.1, "interband_onset_eV": null, "reflectance_percent": {"450 nm": 58, "550 nm": 65, "633 nm": 70, "650 nm": 71}, "permittivity_at_633_nm": {"ε1": -13, "ε2": 13}, "interband_ε2": {"0.5 eV": 78, "0.75 eV": 56, "1 eV": 39, "1.25 eV": 31, "1.5 eV": 24, "2 eV": 12, "3 eV": 6.3, "5 eV": 7.2}, "plasmonic_quality_−ε1/ε2_at_633_nm": 0.97, "colour_CIELAB": {"L*": 84, "a*": 2, "b*": 7, "C*": 7}, "sunlight_absorbed_by_an_opaque_piece_percent": 31, "daylight_through_a_10_nm_film_percent": 35, "width_of_hyperbolic_range_eV": 0.0, "absorption_of_a_small_sphere_in_water_um2_per_um3": {"400 to 700 nm": 26, "700 to 1350 nm": 4.0}, "mean_interband_ε2_from_800_to_2500_nm": 42}, "ground_state": {"method": "r²SCAN", "program": "dft", "energy_above_hull_meV_per_atom": 53, "magnetic_order": "none"}, "notes_on_the_results": {"notes": ["The free electrons' plasma energy is 4.66 eV (5.3 across c and 3.0 along c). The plasmon is given for light polarised across c, where the crystal conducts best. With the transitions between bands, the lowest plasmon lies at 13.10 eV, where that polarisation's ε₁ rises through zero and ε₂, with the free electrons' part, is 0.74.", "Up to 8 eV, the mean ε₂ of the transitions between bands has a local peak of 7.3 at 4.9 eV. For light polarised across c, the ε₂ of the transitions between bands is already over 1 at 0.3 eV, the lowest energy that is looked at, so no onset is given. A clear window, in which it stays under 1 just above the plasmon, is looked for only where the plasmon lies under 5 eV.", "At 633 nm, by axis, ε is −15 + 13i across c and −7.5 + 13i along c. Depending on the polarisation, it reflects 74% across c and 61% along c, a contrast of 13 points.", "Between 0.5 and 5 eV, a small sphere of it in water absorbs with its most prominent peak at 3.39 eV, where its cross-section for each volume is 65 μm² per μm³ and ε is −3.1 + 5.0i for the polarisation that absorbs most. The sphere's plasmon needs ε₁ near −3.5 and a small ε₂.", "From 3.42 eV to 4.98 eV, ε₁ is negative for one polarisation and positive for another. But to count as hyperbolic it has to be larger in size than ε₂ in both, and no such range is 0.05 eV wide. Within that stretch it comes nearest at 3.64 eV, where ε is −1.7 + 5.1i across c and 1.6 + 4.7i along c."]}, "run_times": {"this_property": ["r²SCAN single point with independent-particle optics (10 atoms, 300 k-points, 75-point k-mesh for the optics, 146 bands, k·p interpolation between the k-points): 90 s on 4 vCPUs (AMD EPYC)."]}}